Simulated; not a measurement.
{"formula": "Fr2YbAgCl6", "space_group": "Fm-3m", "property": "magnetic ground state among collinear orders", "method": {"name": "r²SCAN+rVV10", "program": "dft", "known_error": "On compounds of Ce, Yb and the actinides in our tests, it told rightly whether a magnet has a net moment or is an antiferromagnet in 29 of 41, and gave moments to 30 of 43 that have no magnetic order."}, "notes": ["The moments are spins alone, and a site's is that within a sphere whose radius is about 0.4 of its atom's shortest bond.", "Nearly all the compounds of Fr from which the hull is built are copies of like elements' compounds, so a missing competing phase is likelier than usual.", "r²SCAN binds trivalent Yb too weakly, by about 0.6 eV for each Yb atom beyond its usual error, and divalent YbCl₂ by 0.4, in our tests against measurement. It also puts Yb's filled 4f levels too high, which narrows the gap of a compound of divalent Yb or closes it.", "Beside the open 4f shell of trivalent Ce, Eu or Yb, the gap in r²SCAN+rVV10 usually opens at the 4f levels, and was 4 to 8 times too narrow in our tests on five oxides."], "caution": "Some of these results are doubtful; see the notes after them.", "values": {"magnetic_order": "antiferromagnetic", "kind_of_order_is_decided_in_this_method": true, "net_moment_μB_per_formula_unit": 0.0, "site_moments_μB": {"Yb": [0.79, -0.79]}, "list_of_orders_from_another_structure_or_filling": [{"order": "the ground state's order (spins opposed in half of the Yb–Yb pairs at 7.48 Å)", "energy_meV_per_magnetic_atom": -210}, {"order": "spins opposed in 2/3 of the Yb–Yb pairs at 7.48 Å", "energy_meV_per_magnetic_atom": -79}, {"order": "parallel spins", "energy_meV_per_magnetic_atom": 0}, {"order": "no moments", "energy_meV_per_magnetic_atom": 140}]}, "structure": {"cell": {"a": 10.584}, "sites": [["Fr", "8c", 0.25, 0.25, 0.25], ["Ag", "4a", 0, 0, 0], ["Yb", "4b", 0.5, 0.5, 0.5], ["Cl", "24e", 0.2546, 0, 0]], "relaxed_in": "r²SCAN+rVV10", "starting_structure": "a guess, made by putting other elements into another crystal's structure, with its cell estimated from like compounds, by learned potentials and a fit to DFT's volumes"}, "ground_state": {"method": "r²SCAN+rVV10", "program": "dft", "energy_above_hull_meV_per_atom": 0}, "notes_on_the_results": {"notes": ["By their coarse meshes of k-points, the list's energies can be several meV off.", "Spins are opposed in half of the Yb–Yb pairs at 7.48 Å and in all at 10.58 Å. The spins form alternating (111) layers, 6.1 Å apart. With its spins parallel, the net moment is 1.00 μB per formula unit, which counts the spin outside the spheres too.", "This is the lowest state found from eight collinear starts. The list's distances and energies, per Yb, are from rougher runs with fewer k-points, on the structure to which parallel spins first relaxed. With the two compared states relaxed and with the full k-points, this state lies 4.4 meV per Yb below parallel spins.", "Parallel spins gain 184 meV per Yb on leaving the crystal's symmetry, under which the electrons share a degenerate level's orbitals equally. That comes from filling some of those orbitals rather than others, together with the distortion, and mostly from the filling if the atoms hardly move. The comparison of the orders allows for it.", "Spin–orbit coupling, which the search of orders leaves out, splits an f shell's levels by itself, so the real crystal may gain nothing by distorting.", "In its magnetic order, a distortion strains the crystal by up to 0.3% and shifts atoms by up to 0.02 Å, which is averaged out in the structure that is given.", "The list is from before parallel spins gained 184 meV per Yb, so its differences hold much of that gain, and aren't couplings of the spins.", "Its bands and formation energy have no values with spin–orbit coupling, since the further runs for that didn't find the crystal's gap again, even without the coupling.", "The sizes of their spin moments in μB with the coupling, and in brackets without it, are: Yb 0.71 (0.72)."]}}